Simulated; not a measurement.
{"formula": "Ti2Fe3Sn2", "space_group": "R3m", "property": "Mössbauer parameters", "of": {"nucleus": "119Sn"}, "method": {"name": "r²SCAN", "program": "dft", "known_error": "In our tests its isomer shifts missed 27 measured ones by 0.12 mm/s on average, and its splittings were typically a quarter off, and too large for tin(II)."}, "notes": ["The parameters are for atoms at rest. Velocities are for the γ ray of 23.87 keV. The splitting has the sign of eQVzz, for the excited level's tabulated quadrupole moment Q of −132 mb (Stone, IAEA, INDC(NDS)-0833, 2021). A site's number counts its element's sites in the structure's order.", "The hyperfine field rests on the calculated magnetic order, leaves out its orbital and dipolar parts, and isn't given as a value. At Sb in Pd₂MnSb it was 15% too large (Phys. Rev. C 13, OSTI 7362589).", "The isomer shift is against CaSnO₃ or SnO₂, from the density at the nucleus by a straight line that is fitted to the measured shifts of 27 sites. How well it ranks similar crystals hasn't been tested.", "Spin–orbit coupling is left out, which can move the gradients at and beside Sn. In our tests it moved some heavy elements' by next to nothing, and Bi's in Bi₂Se₃ by over half.", "The gradients are those of the magnetic state, whose order, uneven filling of the orbitals or slight distortion can give a site a gradient or an asymmetry that the structure's symmetry forbids.", "The remaining notes are on the crystal's structure and ground state.", "r²SCAN puts the magnetic metals Cr, Fe and Co too low in energy beside many of their compounds, so one that has been made can seem unstable, most of all where that element is among its competing phases.", "r²SCAN can give a metal moments that are too large, or that the real one lacks, and can choose the wrong order."], "structure": {"cell": {"a": 4.34, "c": 21.06}, "sites": [["Ti", "3a", 0, 0, 0], ["Ti", "3a", 0, 0, 0.4959], ["Fe", "3a", 0, 0, 0.1301], ["Fe", "3a", 0, 0, 0.6226], ["Fe", "3a", 0, 0, 0.872], ["Sn", "3a", 0, 0, 0.2549], ["Sn", "3a", 0, 0, 0.7453]], "relaxed_in": "r²SCAN", "starting_structure": "a calculated one from the Open Quantum Materials Database"}, "values": {"sites": {"Sn1": {"isomer_shift_mm_per_s": 1.36, "quadrupole_splitting_mm_per_s": -0.11, "Vzz_1e21_V_per_m2": 1.32, "asymmetry": 0, "Vzz_axis": "along c (towards a neighbouring Fe)", "contact_hyperfine_field_T": null}, "Sn2": {"isomer_shift_mm_per_s": 1.52, "quadrupole_splitting_mm_per_s": 0.44, "Vzz_1e21_V_per_m2": -5.34, "asymmetry": 0, "Vzz_axis": "along c (towards a neighbouring Fe)", "contact_hyperfine_field_T": null}}, "mean_isomer_shift_mm_per_s": 1.44}, "ground_state": {"method": "r²SCAN", "program": "dft", "energy_above_hull_meV_per_atom": 85, "magnetic_order": "antiferromagnetic"}, "notes_on_the_results": {"notes": ["At Sn1 the calculation gives a contact hyperfine field of size 19.2 T.", "At Sn2 the calculation gives a contact hyperfine field of size 0.3 T.", "By Löwdin's projections, Sn1's valence shell holds 1.39 s and 3.45 p electrons, of which the p orbital along the axis of Vzz holds 1.14 electrons, and the two across it 1.16 each on average; Sn2's valence shell holds 1.45 s and 3.42 p electrons, of which the p orbital along the axis of Vzz holds 1.15 electrons, and the two across it 1.13 each on average. These counts move charge from anions to cations, so they compare only between sites with like neighbours, and to about 0.03 electron. In our tests an imbalance of under 0.2 electron followed the gradient poorly. In a few test crystals an s electron was worth about +3.6 mm/s of shift, and a p electron −0.4."]}, "run_times": {"this_property": ["r²SCAN single point with electric field gradients, 2 runs (14 atoms, spin-polarised): 22 s (432 k-points) and 57 s (1,024 k-points) on 16 vCPUs (AMD EPYC).", "r²SCAN single point (14 atoms, 432 k-points, spin-polarised): 29 s on 16 vCPUs (AMD EPYC).", "Together these used 29 vCPU-minutes."]}}